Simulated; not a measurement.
{"formula": "Tl3TcF7", "space_group": "Cm", "property": "relaxed structure and formation energy", "method": {"name": "r²SCAN+rVV10", "program": "our DFT code", "known_error": "On layered crystals in our tests, it missed measured formation enthalpies by 0.08 eV per atom and volumes by 1.9% on average; but in 131 F-rich crystals, r²SCAN+rVV10, mostly without a U, made every volume smaller than the measured one, by 6% on average. Its competing phases and elements may have used any of our builds. Put on one zero, their energies agreed within 0.13 meV per atom in nine of ten, but about one magnetic run in fifty ended in another state."}, "notes": ["A learned potential took the relaxation's first steps, and DFT finished it. No distortion of lower symmetry was looked for, except any that an order of spins or orbitals brings, so the crystal may be unstable against one.", "The values with spin–orbit coupling rest on a further run, with no atom moved and the spins started along c. All the others leave it out. In our tests on six compounds, our DFT code and VASP differed by 0.01 eV per atom on average in the coupling's effect on the formation energy.", "The hull is built from a list of measured and predicted phases of these elements, in the same method. Most of those were relaxed by a learned potential and then loosely by DFT, which in a few left the potential's cell as it was.", "In our tests the cohesive energies of 22 transition metals missed by 0.4 eV per atom on average, and a compound carries its elements' errors in proportion.", "Without spin–orbit coupling, which lowers free atoms of Tl, Pb, Bi and Po, the cohesive energy is too high.", "The density takes Tc's mass number as 98.", "A label such as Tl1 counts that element's sites, in the structure's order.", "The formation energy is relative to hcp Tl, hcp Tc and F₂ molecules.", "Our list of phases has no other structure of this formula, so none was compared.", "Technetium has no stable isotope, so this crystal is radioactive.", "Its gap is called direct or indirect in the zone of the magnetic cell, which is twice as large as the crystal's primitive cell and folds its bands.", "Without a U, the gap in r²SCAN+rVV10 of a compound with moments on an open d shell can be several times too narrow.", "r²SCAN+rVV10 can choose the wrong magnetic order, or give one to a crystal that really has none."], "values": {"formation_energy_eV_per_atom": -2.228, "energy_above_hull_meV_per_atom": 35, "cohesive_energy_eV_per_atom": 4.04, "band_gap_eV": 2.66, "gap_is_direct": false, "least_direct_gap_eV": 2.69, "density_g_per_cm3": 6.77, "volume_Å3_per_atom": 18.82, "magnetic_order": "antiferromagnetic", "kind_of_order_is_decided_in_this_method": true, "net_moment_μB_per_formula_unit": 0.0, "formation_energy_with_spin_orbit_eV_per_atom": -2.176, "band_gap_with_spin_orbit_eV": 2.58, "dimensions_of_bonding": 3, "is_polar": true, "nearest_neighbours_Å": {"Tc–F": 1.93, "Tl–F": 2.35}, "neighbours": {"Tl1": "5 F (1 at 2.35, 2 at 2.70 and 2 at 2.92 Å) [2 more F at 3.11 Å]", "Tl2": "5 F at 2.46 to 2.82 Å [2 more F at 3.02 to 3.11 Å]", "Tc": "6 F at 1.93 to 1.96 Å [TcF₆ octahedron]", "F1": "3 Tl (1 at 2.35 and 2 at 2.46 Å)", "F2": "1 Tc at 1.96 Å and 3 Tl (1 at 2.70 and 2 at 2.80 Å)", "F3": "1 Tc at 1.93 Å and 1 Tl at 2.70 Å (Tc–F–Tl 140°)", "F4 and F5": "1 Tc at 1.94 to 1.95 Å and 2 Tl at 2.71 to 2.92 Å"}, "shortest_distances_of_other_pairs_Å": {"Tl–Tl": 3.81, "Tl–Tc": 3.87}, "lowest_mixture_of_other_formulas": [{"formula": "Tl2TcF6", "space_group": "P-3m1", "share_of_atoms": 0.818, "formation_energy_eV_per_atom": -2.346, "structure_is_from": "OQMD"}, {"formula": "TlF", "space_group": "Pbcm", "share_of_atoms": 0.182, "formation_energy_eV_per_atom": -1.889, "structure_is_from": "the Materials Project"}], "energy_above_that_mixture_meV_per_atom": 35}, "structure": {"cell": {"a": 8.418, "b": 8.11, "c": 6.884, "beta": 118.25}, "sites": [["Tl", "2a", 0, 0, 0], ["Tl", "4b", 0.0006, 0.2523, 0.5341], ["Tc", "2a", 0.5046, 0, 0.0552], ["F", "2a", 0.0357, 0, 0.36], ["F", "2a", 0.3638, 0, 0.214], ["F", "2a", 0.65, 0, 0.9067], ["F", "4b", 0.1523, 0.3271, 0.2563], ["F", "4b", 0.3507, 0.1706, 0.8594]], "relaxed_in": "r²SCAN+rVV10", "before_relaxation": {"source": "a calculated one from the Alexandria database", "space_group": "Cm", "cell": {"a": 9.009, "b": 8.444, "c": 7.177, "beta": 121.58}, "sites": [["Tl", "2a", 0, 0, 0], ["Tl", "4b", 0.0104, 0.2552, 0.5079], ["Tc", "2a", 0.5107, 0, 0.0298], ["F", "2a", 0.0379, 0, 0.3572], ["F", "2a", 0.3656, 0, 0.1635], ["F", "2a", 0.6562, 0, 0.9003], ["F", "4b", 0.1537, 0.3324, 0.2424], ["F", "4b", 0.3663, 0.1689, 0.8252]]}}, "notes_on_the_results": {"notes": ["The lowest orders that were compared lie within 1 meV per magnetic atom of each other, so in this method the crystal would order only below about 10 K, if at all, unless other pairs of spins couple more strongly.", "Through its 5 F, Tl1 shares corners with 6 Tl (Tl–F–Tl 100 to 122°) and 4 Tc. Through its 5 F, Tl2 shares an edge with 1 Tc, and corners with 7 Tl (Tl–F–Tl 92 to 122°) and 2 Tc. Through its 6 F, Tc shares edges with 2 Tl, and corners with 8 Tl."]}, "run_times": {"relaxation_and_ground_state": ["The learned potential PET-MAD, first guess at the structure, which DFT may not use (11 atoms): 13 s on 4 vCPUs (Intel Xeon).", "Our DFT code, r²SCAN+rVV10 single point, 6 runs (11 atoms): from 12 s (45 k-points, light settings) to 19 s (48 k-points, spin-polarised, light settings) on 4 vCPUs (Intel Xeon), summing to 1.8 min.", "Our DFT code, r²SCAN+rVV10 single point, 10 runs (spin-polarised, light settings): from 6 s (22 atoms, 24 k-points) to 27 s (22 atoms, 64 k-points) on 16 vCPUs, summing to 2.5 min.", "Our DFT code, r²SCAN+rVV10 relaxation, 6 runs (spin-polarised): from 9 s (22 atoms, 24 k-points, 2 steps) to 79 s (22 atoms, 18 k-points, 9 steps) on 16 vCPUs, summing to 3.0 min.", "Our DFT code, r²SCAN+rVV10 single point with band energies, 3 runs (22 atoms, spin-polarised): from 18 s (18 k-points, bands at 10 k-points) to 1.8 min (96 k-points, bands at 71 k-points) on 16 vCPUs (Intel Xeon), summing to 3.2 min.", "Our DFT code, r²SCAN+rVV10+SOC single point with band energies (22 atoms, 18 k-points, bands at 10 k-points): 48 s on 16 vCPUs (Intel Xeon).", "Together these used 2.6 vCPU-hours."]}}